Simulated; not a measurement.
{"formula": "Ba2Pd4PtSb3", "space_group": "P-4m2", "property": "plasma frequency and Fermi velocity", "method": {"name": "r²SCAN", "program": "The DFT code and BoltzTraP2 26.3.1", "known_error": "In our tests on 28 metals, its plasma frequencies missed the measured ones by 13% in the median and were mostly too high, most of all in the magnets Fe and FeSn, at 1.7 and 2.6 times the measured."}, "notes": ["BoltzTraP2 interpolated the bands from 98 irreducible k-points. The sums over the Fermi surface are at 300 K, without spin–orbit coupling. The plasma frequency is Drude's, unscreened. All electrons are taken to have one mean free path λ, which isn't calculated. Correlations that make electrons heavier are left out."], "values": {"plasma_frequency_eV": 3.9, "rms_fermi_velocity_1e5_m_per_s": 4.99, "resistivity_times_mean_free_path_1e-16_ohm_m2": 16.7, "lowest_plasma_frequency_eV": 2.62, "highest_plasma_frequency_eV": 4.4, "resistivity_times_mean_free_path_along_best_axis_1e-16_ohm_m2": 13.0, "resistivity_times_mean_free_path_along_worst_axis_1e-16_ohm_m2": 37.9}, "structure": {"cell": {"a": 4.68, "c": 10.751}, "sites": [["Ba", "2g", 0, 0.5, 0.2583], ["Pd", "1a", 0, 0, 0], ["Pd", "1b", 0.5, 0.5, 0], ["Pd", "2g", 0, 0.5, 0.6261], ["Pt", "1c", 0.5, 0.5, 0.5], ["Sb", "1d", 0, 0, 0.5], ["Sb", "2g", 0, 0.5, 0.8757]], "relaxed_in": "r²SCAN", "starting_structure": "a calculated one from the Alexandria database"}, "ground_state": {"method": "r²SCAN", "program": "dft", "energy_above_hull_meV_per_atom": 69, "magnetic_order": "none"}, "notes_on_the_results": {"notes": ["The plasma frequency is 4.40 eV in the ab plane and 2.62 along c, with a root mean square of 3.90. On their own k-mesh, these sums have 0.55 states per eV and atom at the Fermi level.", "The resistivity times λ is 13.0 × 10⁻¹⁶ Ω m² in the ab plane and 37.9 along c, with a harmonic mean of 16.7."]}, "run_times": {"this_property": ["r²SCAN single point with band energies (10 atoms, 196 k-points, bands at 40 k-points): 31 s on 4 vCPUs (AMD EPYC).", "r²SCAN single point with band energies, 2 runs (10 atoms, 196 k-points): 15 s (bands at 98 k-points) and 35 s (bands at 320 k-points) on 16 vCPUs (AMD EPYC).", "BoltzTraP2, band interpolation and Boltzmann transport, 2 runs (10 atoms, 7 bands): 4 s (40 irreducible k-points) and 4 s (98 irreducible k-points) on 4 vCPUs (AMD EPYC).", "Together these used 16 vCPU-minutes."]}}